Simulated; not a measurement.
{"formula": "AgBr", "space_group": "Fm-3m", "property": "an insulator's onset of absorption, refractive index and limiting solar efficiency", "method": {"name": "an absorption spectrum, starting from the crystal as relaxed in r²SCAN", "program": "dft", "settings": {"gap": "G0W0", "wavelength": 589, "thickness": 500}, "run_in": "r²SCAN", "by_quantity": ["optical gap: r²SCAN with independent particles and G₀W₀'s gap, where absorption reaches 1 per μm; by direct transitions alone, 1.51 eV above the indirect gap", "band gap: G₀W₀ from r²SCAN", "birefringence: r²SCAN with independent particles and G₀W₀'s gap, at 589 nm; in size", "birefringence: r²SCAN with independent particles and G₀W₀'s gap, at long wavelengths; in size", "electronic permittivity: r²SCAN with independent particles and G₀W₀'s gap", "refractive index: r²SCAN with independent particles and G₀W₀'s gap, at 589 nm", "refractive index: r²SCAN with independent particles and G₀W₀'s gap, at long wavelengths"], "in_general": "Direct transitions are summed as independent particles, usually on r²SCAN's bands, and all are moved by one shift, to the chosen method's least direct gap. Excitons, local fields, phonons and spin–orbit coupling are left out. G₀W₀'s gap includes the DFT code's correction for its incomplete basis. Abbe numbers are typically a quarter too high, and absorption near the edge is often only half the measured. The DFT code gives the shifted dielectric function and the gap's transitions, from few k-points, since it interpolates by k·p theory. Our own scripts work out the absorption, indices, Kane energy and a film's limiting efficiency under NREL's ASTM G173 spectrum.", "caveats": ["A shift to G₀W₀'s gap, with no excitons to draw the absorption back down, tends to make the index and its dispersion too low, most where the gap is wide."]}, "notes": ["A shift to G₀W₀'s gap, with no excitons to draw the absorption back down, tends to make the index and its dispersion too low, most where the gap is wide. Our tests of the index and the Abbe number were with HSE06's gap."], "caution": "Some of these results are doubtful; see the notes after them.", "values": {"photon_energy_at_which_absorption_reaches_1_per_μm_in_eV": "4.12 (by direct transitions alone, 1.51 eV above the indirect gap)", "height_of_the_onset_of_absorption_above_the_band_gap_in_eV": 1.51, "Kane_energy_of_the_transition_across_the_least_direct_gap_in_eV": 3.71, "spread_of_the_onset_of_absorption_between_polarisations_in_eV": 0, "absorption_coefficient_at_589_nm_in_per_μm": 0, "limiting_solar_efficiency_of_a_film_500_nm_thick_in_%": 0.0, "refractive_index_at_589_nm": 2.28, "refractive_index_at_589_nm_if_that_lies_below_the_direct_gap": 2.28, "long-wave_refractive_index_by_independent_particles": 2.2, "electronic_permittivity_by_independent_particles": 4.84, "birefringence_at_589_nm": 0, "birefringence_at_589_nm_if_that_lies_below_the_direct_gap": 0, "long-wave_birefringence_by_independent_particles": 0, "Abbe_number": 20.0, "band_gap_by_G₀W₀_to_which_the_spectrum_is_moved_in_eV": 2.61}, "structure": {"cell": {"a": 5.785}, "sites": [["Ag", "4a", 0, 0, 0], ["Br", "4b", 0.5, 0.5, 0.5]], "relaxed_in": "r²SCAN", "starting_structure": "a measured one from the Crystallography Open Database"}, "notes_on_the_results": {"notes": ["Optical spectrum by independent particles, in the DFT code with r²SCAN, without excitons, local fields, phonons or spin–orbit coupling. Every transition is moved up by 0.92 eV, which makes the least direct gap the same as in G₀W₀ from r²SCAN, 4.12 eV. The band gap in G₀W₀ from r²SCAN is 2.61 eV, and without phonons nothing is absorbed between the two.", "The transition across r²SCAN's least direct gap, at a point near k = (0.04, 0.04, 0), is allowed: its Kane energy 2|p|²/m is 3.71 eV, as a mean over polarisations. Another strong one lies only 0.08 eV higher, and isn't counted.", "Averaged over polarisations, absorption reaches 1 per μm (10⁴ cm⁻¹) at 4.12 eV, which is 1.51 eV above the band gap of 2.61 eV, and 10 per μm at 4.19 eV. At 589 nm (2.10 eV) there is none.", "Up to 11 eV, the mean ε₂ has peaks of 10 at 5.9 eV, 4.6 at 7.4 eV and 5.3 at 9.4 eV.", "With the ions held, the mean permittivity is 4.84 in the static limit, for a long-wave index of 2.20. At 589 nm the refractive index is 2.28. The index rises by 0.0642 from 656 to 486 nm, for an Abbe number of 20.0.", "Sunlight (AM1.5G) offers 4.9 mA/cm² above the band gap of 2.61 eV, of which a film 500 nm thick on a mirror, with no reflection at its front, absorbs 0.0 by direct transitions. With only the radiative loss of a perfect absorber with that gap, the film's efficiency would be 0.0%.", "The compact d levels of Ag converge very slowly with the basis in GW, so where they form a band edge, the gap rests on the DFT code's correction for that basis, and may be off by a few tenths of an eV."], "on_the_method": {"caveats": ["The compact d levels of Ag converge very slowly with the basis in GW, so where they form a band edge, the gap rests on the DFT code's correction for that basis, and may be off by a few tenths of an eV."]}}, "run_times": {"this_calculation": ["G₀W₀@r²SCAN quasiparticle energies with their ground state, 2 runs (2 atoms, 123 bands, 100 eV screening cutoff): 12 s (128 k-points) and 2.1 min (8×8×8 k-mesh) on 4 vCPUs (Intel Xeon).", "G₀W₀@r²SCAN quasiparticle energies without the basis correction, with their ground state (2 atoms, 8×8×8 k-mesh, 123 bands, 100 eV screening cutoff): 22 s on 4 vCPUs (Intel Xeon).", "G₀W₀@r²SCAN quasiparticle energies with the basis correction, with their ground state (2 atoms, 8×8×8 k-mesh, 86 bands, 100 eV screening cutoff): 21 s on 4 vCPUs (Intel Xeon).", "r²SCAN single point with band energies (2 atoms, 6×6×6 k-mesh, bands at 10 k-points): 1 s on 4 vCPUs (Intel Xeon).", "r²SCAN single point with independent-particle optics (2 atoms, 7×7×7 k-mesh, 10 empty bands, k·p interpolation between the k-points): 6 s on 4 vCPUs (Intel Xeon).", "r²SCAN single point with independent-particle optics (2 atoms, 7×7×7 k-mesh, 1 k-point for the optics, 5 empty bands): 2 s on 4 vCPUs (Intel Xeon).", "Together these used 13 vCPU-minutes."]}}